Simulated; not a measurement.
{"formula": "SrCu2GaSi", "space_group": "Imm2", "property": "optical response and colour of a metal", "method": {"name": "r²SCAN", "program": "dft", "known_error": "In our tests on 21 metals, its reflectance near 633 nm missed the measured one by 4 percentage points in the median, but by 19 to 28 in copper, TiN and AuAl₂, and in an earlier test by 38 in VN."}, "notes": ["The spectrum is that of independent particles, without local fields or spin–orbit coupling. The free electrons' damping isn't calculated, but taken as 0.1 eV. The transitions between bands are smeared by 0.1 eV, and their lifetimes, which would smooth peaks and dips, are left out.", "A reflectance is a flat surface's at normal incidence, and the colour is that of its mirror reflection in daylight. They and ε are means over polarisations. The film is free-standing and has that mean ε, and the sunlight is AM1.5G. The sphere is far smaller than the wavelength, and a value for a range is a mean over photon energy. The dip is the lowest clear local minimum from 390 to 750 nm, and its place is only rough.", "r²SCAN puts the filled d bands of Cu too high, so any transitions from them begin too low, in a true metal by some tenths of an eV.", "The lowest plasmon is taken as the first energy at which ε₁ rises through zero with an ε₂ under 2, or under 5 if that zero is sharp. The strongest peak of energy loss can lie far higher. Over 8 eV ε₁ often grazes zero, so the plasmon can be many eV wide, and another zero could have counted. Its energy hasn't been tested against measurement."], "values": {"unscreened_plasma_energy_of_free_electrons_eV": 5.09, "least_unscreened_plasma_energy_over_polarisations_eV": 4.49, "polarisation_of_plasmon_and_onset": "along c", "lowest_plasmon_eV": 13.49, "interband_onset_eV": null, "reflectance_percent": {"450 nm": 53, "550 nm": 54, "633 nm": 50, "650 nm": 51}, "permittivity_at_633_nm": {"ε1": 4.2, "ε2": 16}, "dip_in_reflectance": {"wavelength_nm": 630, "reflectance_percent": 50}, "interband_ε2": {"0.5 eV": 20, "0.75 eV": 24, "1 eV": 16, "1.25 eV": 18, "1.5 eV": 19, "2 eV": 17, "3 eV": 11, "5 eV": 6.6}, "colour_CIELAB": {"L*": 78, "a*": -4, "b*": 0, "C*": 4}, "sunlight_absorbed_by_an_opaque_piece_percent": 43, "daylight_through_a_10_nm_film_percent": 22, "width_of_hyperbolic_range_eV": 0.0, "absorption_of_a_small_sphere_in_water_um2_per_um3": {"400 to 700 nm": 18, "700 to 1350 nm": 6.4}, "mean_interband_ε2_from_800_to_2500_nm": 20}, "structure": {"cell": {"a": 4.154, "b": 4.206, "c": 10.347}, "sites": [["Sr", "2a", 0, 0, 0], ["Cu", "2a", 0, 0, 0.3866], ["Cu", "2b", 0, 0.5, 0.7376], ["Ga", "2b", 0, 0.5, 0.2591], ["Si", "2a", 0, 0, 0.6199]], "relaxed_in": "r²SCAN", "starting_structure": "a calculated one from the Alexandria database"}, "ground_state": {"method": "r²SCAN", "program": "dft", "energy_above_hull_meV_per_atom": 82, "magnetic_order": "none"}, "notes_on_the_results": {"notes": ["The free electrons' plasma energy is 5.09 eV (4.5 along a, 5.1 along b and 5.7 along c). The plasmon is given for light polarised along c, where the crystal conducts best. That polarisation's ε₁ first rises through zero at 2.71 eV, but with an ε₂ of 7.3 that is too damped to count as a plasmon. The lowest zero that is sharp, or has little loss, is the plasmon at 13.49 eV.", "Up to 8 eV, the mean ε₂ of the transitions between bands has local peaks of 23 at 0.7 eV, 20 at 1.5 eV and 22 at 2.2 eV. For light polarised along c, the ε₂ of the transitions between bands is already over 1 at 0.3 eV, the lowest energy that is looked at, so no onset is given. A clear window, in which it stays under 1 just above the plasmon, is looked for only where the plasmon lies under 5 eV.", "At 633 nm, by axis, ε is 16 + 24i along a, 1.3 + 12i along b and −4.7 + 12i along c. Depending on the polarisation, it reflects 52% along a, 43% along b and 55% along c, a contrast of 12 points.", "The absorption of a small sphere of it in water has no strong, clear peak between 0.5 and 5 eV, but rises to 80 μm² per μm³ by 5 eV. The sphere's plasmon needs ε₁ near −3.5 and a small ε₂.", "From 0.94 eV to 2.55 eV, ε₁ is negative for one polarisation and positive for another, and that is the widest of several such stretches. But to count as hyperbolic it has to be larger in size than ε₂ in both, and no such range is 0.05 eV wide. Within that stretch it comes nearest at 1.25 eV, where ε is 11 + 17i along a, 1.1 + 20i along b and −12 + 19i along c."]}, "run_times": {"this_property": ["r²SCAN single point with independent-particle optics (5 atoms, 864 k-points, 33 empty bands): 7.3 min on 4 vCPUs (AMD EPYC)."]}}